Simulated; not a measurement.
{"formula": "AgNiF3", "space_group": "R-3c", "property": "magnetic ordering temperature, exchange couplings and magnons", "method": {"name": "r²SCAN+U (U = 2.4 eV on Ni) fit to collinear orders' energies, with a classical Monte Carlo", "program": "The DFT code and UppASD 6.0.2", "known_error": "On oxides and fluorides with a U it was mostly too low, and came within a quarter of the measured ordering temperature for 7 of 9 in our first test but only 1 of 11 in a second, where it gave 0.1 to 2 times the measured one, and it was far too high for a ferromagnetic iodide."}, "notes": ["The couplings are from the energies of collinear orders, with the relaxed crystal held. 12 runs were made, in cells of up to 20 atoms. The k-meshes have 32 to 64 points.", "The magnons are from linear spin-wave theory without anisotropy.", "The Curie–Weiss temperature is much rougher than an ordering temperature, and can have the wrong sign where couplings compete.", "A coupling's neighbours are the number of such pairs that an atom of its first site has, on average.", "With the same couplings, quantum spins S would have mean-field and Curie–Weiss temperatures (S + 1)/S times as large as these classical ones.", "With a U the couplings and magnons may still be too strong. Classical spins order too low, which can hide that in the temperature.", "The remaining notes are on the crystal's structure and ground state.", "In our tests on five chlorides and bromides, the gap in r²SCAN with a U was up to 1.5 eV too narrow. We have tested no fluoride, whose gap may be several eV too narrow.", "r²SCAN+U can choose the wrong magnetic order, or give one to a crystal that really has none."], "values": {"neel_temperature_K": 143, "mean_field_temperature_K": 200, "curie_weiss_temperature_K": -209, "model_keeps_the_order": true, "magnon_bandwidth_meV": 52, "fastest_magnon_speed_km_per_s": 18, "mean_spins_with_what_they_induce_μB": {"Ni": 2.0}, "chief_couplings": [{"pair": "Ni–Ni", "distance_Å": 3.93, "neighbours": 6, "spins": "opposed", "J_meV": -8.8}, {"pair": "Ni–Ni", "distance_Å": 5.53, "neighbours": 6, "spins": "parallel", "J_meV": -0.1}, {"pair": "Ni–Ni", "distance_Å": 5.6, "neighbours": 6, "spins": "parallel", "J_meV": -0.06}, {"pair": "Ni–Ni", "distance_Å": 7.87, "neighbours": 6, "spins": "parallel", "J_meV": -0.03}]}, "structure": {"cell": {"a": 5.597, "c": 13.457}, "sites": [["Ag", "6a", 0, 0, 0.25], ["Ni", "6b", 0, 0, 0], ["F", "18e", 0.4283, 0, 0.25]], "relaxed_in": "r²SCAN+U (U = 2.4 eV on Ni)", "starting_structure": "a calculated one from the Alexandria database"}, "ground_state": {"method": "r²SCAN+U", "program": "dft", "energy_above_hull_meV_per_atom": 0, "magnetic_order": "antiferromagnetic"}, "notes_on_the_results": {"notes": ["They are fitted to E = −Σ J e·e over pairs of unit vectors, so a positive J favours parallel spins. There are 5 couplings, out to 7.9 Å, which take in those of longer bonds. Of the couplings, 1 is too small to tell from none, and taken as none. The fit has no separate term for one bond within that reach, at 6.84 Å, so its coupling is either missing or taken in by others. The fit misses the energies by 0.02 meV per spin, where those energies span 53 meV per spin.", "All of one atom's couplings add up to: Ni +51.7 meV. In such a sum each counts as positive where it favours this order. In the model, parallel spins lie 53 meV per spin above this order, with the structure held.", "In the model this order is stable against every small turn, so no spiral, canting or other order lies lower."]}, "run_times": {"this_property": ["r²SCAN+U single point, 10 runs (spin-polarised): from 8 s (10 atoms, 4×4×4 k-mesh) to 29 s (20 atoms, 32 k-points) on 4 vCPUs (AMD EPYC), summing to 2.8 min.", "r²SCAN+U single point, 2 runs (20 atoms, spin-polarised): 10 s (36 k-points) and 13 s (32 k-points) on 16 vCPUs (AMD EPYC).", "UppASD, classical Heisenberg Monte Carlo temperature scan with the model's ground state and spin waves (2 spins and 24 couplings per cell, supercells of some thousands of spins): 20 s on 16 vCPUs (AMD EPYC).", "Together these used 23 vCPU-minutes."]}}